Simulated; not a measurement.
{"formula": "CrTiNbO6", "space_group": "P4_2nm", "property": "electronic permittivity and Born charges", "method": {"name": "HSE06 perturbation theory, with the ions held, on the structure from r²SCAN+U (U = 1 eV on Cr and 1.4 eV on Ti), in its magnetic order and averaged over that order's domains", "program": "dft", "known_error": "In our tests of HSE06 on 15 magnetic insulators, beside four in which it gave no value or didn't finish, the electronic permittivity was typically 6% from the measured one, and no crystal's mean error was much over 10%, except in two compounds of Eu, whose values were 20 and 51% too high."}, "notes": ["The indices and the reflectance, at normal incidence, hold well below the gap and above the vibrations, and the polarisability is by Clausius and Mossotti's relation. A single permittivity is a mean over directions, and the single index and the reflectance follow from the mean electronic permittivity. The principal indices are listed lowest first, and the birefringence is their spread.", "Tensors have x along a and y in the plane of a and b, and a Born tensor is that of the atom at its site's listed position, with a row for each direction of the field. An element's sites are numbered in the structure's order.", "The remaining notes are on the crystal's structure and ground state.", "In our tests on oxides, the gap in r²SCAN with a U missed measured ones by 0.5 eV on average, and was about as often too wide as too narrow.", "r²SCAN+U can choose the wrong magnetic order, or give one to a crystal that really has none."], "caution": "Some of these results are doubtful; see the notes after them.", "structure": {"cell": {"a": 4.634, "c": 8.995}, "sites": [["Cr", "2a", 0, 0, 0], ["Ti", "2a", 0, 0, 0.3311], ["Nb", "2a", 0, 0, 0.667], ["O", "4c", 0.1943, 0.1943, 0.1685], ["O", "4c", 0.1951, 0.1951, 0.499], ["O", "4c", 0.1984, 0.1984, 0.8318]], "relaxed_in": "r²SCAN+U (U = 1 eV on Cr and 1.4 eV on Ti)", "starting_structure": "a calculated one from the Materials Project"}, "values": {"electronic_permittivity": 5.71, "refractive_index": 2.39, "principal_refractive_indices": [2.331, 2.331, 2.503], "birefringence": 0.173, "reflectance_below_the_gap": 0.168, "electronic_polarisability_Å3_per_formula_unit": 14.1, "electronic_permittivity_tensor": [[5.43, 0, 0], [0, 5.43, 0], [0, 0, 6.27]], "born_charges_e": [{"site": "Cr", "mean": 3.61, "tensor": [[3.39, -0.67, 0], [-0.67, 3.39, 0], [0, 0, 4.04]]}, {"site": "Ti", "mean": 6.33, "tensor": [[5.93, -0.86, 0], [-0.86, 5.93, 0], [0, 0, 7.12]]}, {"site": "Nb", "mean": 7.64, "tensor": [[7.16, -0.89, 0], [-0.89, 7.16, 0], [0, 0, 8.6]]}, {"site": "O1", "mean": -2.97, "tensor": [[-3.0, -1.8, 0.42], [-1.8, -3.0, 0.42], [0.32, 0.32, -2.89]]}, {"site": "O2", "mean": -2.89, "tensor": [[-2.4, -1.19, 0.2], [-1.19, -2.4, 0.2], [0.12, 0.12, -3.85]]}, {"site": "O3", "mean": -2.94, "tensor": [[-2.83, -1.65, -0.55], [-1.65, -2.83, -0.55], [-0.41, -0.41, -3.15]]}]}, "ground_state": {"method": "r²SCAN+U", "program": "dft", "energy_above_hull_meV_per_atom": 7, "magnetic_order": "antiferromagnetic"}, "notes_on_the_results": {"notes": ["The structure's stability wasn't tested in HSE06. In r²SCAN+U a vibration at Γ is imaginary, at 57i cm⁻¹."]}, "run_times": {"this_property": ["HSE06 single point (36 atoms, 12 k-points, spin-polarised): 50 s on 16 vCPUs (AMD EPYC).", "HSE06 DFPT permittivity and Born charges with their ground state (36 atoms, 12 k-points, further k-points of its own for the field's response, spin-polarised): 10 min on 32 vCPUs (AMD EPYC).", "Together these used 5.7 vCPU-hours."]}}